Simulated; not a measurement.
{"formula": "DyAuIn", "space_group": "P-62m", "property": "electric field gradients and quadrupole couplings", "method": {"name": "r²SCAN", "program": "our DFT code", "known_error": "These runs use's own PAW data, which differ from the ground state's."}, "notes": ["The gradients are for atoms at rest. Vzz is the tensor's principal value of largest size. A coupling is the size of eQVzz/h, for the isotope's tabulated quadrupole moment Q (Stone, IAEA, INDC(NDS)-0833, 2021). A site's number counts its element's sites in the structure's order.", "Spin–orbit coupling is left out, which can move the gradients at and beside Au and In. In our tests it moved some heavy elements' by next to nothing, and Bi's in Bi₂Se₃ by over half.", "In our tests on five metals of lanthanides with 4f in the core, each relaxed in both codes, our DFT code's and VASP's gradients at atoms other than the lanthanide and Pt differed by up to a quarter, and small ones and their asymmetries by more.", "Any hyperfine field from the 4f moments of Dy is left out.", "The remaining notes are on the crystal's structure and ground state.", "Dy is calculated as trivalent, with its 4f electrons held in the core, so their moment and levels are left out. Its PAW file is pslibrary's, regenerated with an added f projector that was set by agreement with VASP.", "The ground state's values with spin–orbit coupling are our DFT code's without it, plus the changes that VASP finds in r²SCAN, since our DFT code can't add it with our PAW files that hold 4f electrons in the core."], "caution": "Some of these results are doubtful; see the notes after them.", "values": {"sites": {"Dy": {"Vzz_1e21_V_per_m2": null}, "Au1": {"Vzz_1e21_V_per_m2": 15.9, "asymmetry": 0.0, "Vzz_axis": "along c", "isotope": "197Au", "quadrupole_coupling_size_MHz": 210, "highest_NQR_line_MHz": 105}, "Au2": {"Vzz_1e21_V_per_m2": 20.2, "asymmetry": 0.0, "Vzz_axis": "along c", "isotope": "197Au", "quadrupole_coupling_size_MHz": 267, "highest_NQR_line_MHz": 133}, "In": {"Vzz_1e21_V_per_m2": -6.45, "asymmetry": 0.48, "isotope": "115In", "quadrupole_coupling_size_MHz": 120, "highest_NQR_line_MHz": 19.7}}}, "structure": {"cell": {"a": 7.738, "c": 3.919}, "sites": [["Dy", "3f", 0.4034, 0, 0], ["Au", "1a", 0, 0, 0], ["Au", "2d", "1/3", "2/3", 0.5], ["In", "3g", 0.7378, 0, 0.5]], "relaxed_in": "r²SCAN", "starting_structure": "a measured one from the Crystallography Open Database"}, "ground_state": {"method": "r²SCAN", "program": "our DFT code", "energy_above_hull_meV_per_atom": 0, "magnetic_order_without_4f_moments": "none"}, "notes_on_the_results": {"notes": ["In 10²¹ V/m², Vzz comes out as −6.95 (asymmetry 0.77) at Dy. That isn't given as a value, since the 4f electrons are frozen as a round shell, which leaves out their own gradient.", "At Au1, a coarser mesh of k-points changes the gradient by 15%.", "By Löwdin's projections in our DFT code, Au1's d orbitals hold 9.54 electrons, and dxy + dx²−y² − (dxz + dyz)/2 − dz² is 0.00, with z along the axis of Vzz; Au2's d orbitals hold 9.54 electrons, and dxy + dx²−y² − (dxz + dyz)/2 − dz² is −0.02, with z along the axis of Vzz. These counts move charge from anions to cations, so they compare only between sites with like neighbours, and to about 0.03 electron. A positive imbalance makes Vzz more positive, but uneven p orbitals, which aren't counted, often outweigh it.", "The gradient at Au1 and Au2 is less sure than the known error says. Those of linear gold(I) were 11 to 38% too small, and those of square-planar gold(III) up to 1.9 mm/s off, most of all where the measured one is near zero.", "At In, a coarser mesh of k-points may change the gradient by up to a quarter, or by 0.04 × 10²¹ V/m² where it is small.", "The remaining notes are on the crystal's structure and ground state.", "Learned potentials relaxed some other structures of this formula and put them higher, and DFT didn't calculate them, so one may still be lower."]}, "run_times": {"this_property": ["Our DFT code, r²SCAN single point with electric field gradients (9 atoms, 2,541 k-points): 2.2 min on 4 vCPUs (Intel Xeon).", "Our DFT code, r²SCAN single point with electric field gradients on a coarser k-mesh as a check (9 atoms, 1,296 k-points): 90 s on 4 vCPUs (Intel Xeon).", "Our DFT code, r²SCAN single point (9 atoms, 637 k-points): 74 s on 4 vCPUs (AMD EPYC).", "Together these used 20 vCPU-minutes."]}}